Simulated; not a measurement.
{"formula": "Ba2SrGa2O6", "space_group": "I4/mmm", "property": "spin–orbit splittings at the band edges", "method": {"name": "r²SCAN with spin–orbit coupling", "program": "dft", "known_error": "In our tests on 11 semiconductors with no atom heavier than tellurium, r²SCAN's split-off energies were typically 5% under the measured ones (in Carrier and Wei, arXiv:cond-mat/0403409), while its gaps are usually too narrow, and its spin splittings have had only one test against measurement (Sakano et al., arXiv:1205.3005)."}, "notes": ["The bands, and so the gap, were made self-consistent with spin–orbit coupling, with no atom moved.", "The crystal has an inversion, which with time reversal keeps every level twofold, so no band's spins are split.", "Coordinates of k are in the reciprocal axes of the conventional cell.", "The remaining notes are on the crystal's structure and ground state.", "The gap in r²SCAN is typically 20 to 30% too narrow, by our tests."], "structure": {"cell": {"a": 3.93, "c": 20.93}, "sites": [["Ba", "4e", 0, 0, 0.1798], ["Sr", "2a", 0, 0, 0], ["Ga", "4e", 0, 0, 0.401], ["O", "4e", 0, 0, 0.3111], ["O", "8g", 0, 0.5, 0.0804]], "relaxed_in": "r²SCAN", "starting_structure": "a calculated one from the Open Quantum Materials Database"}, "values": {"r²SCAN_gap_without_the_coupling_eV": 1.61, "r²SCAN_gap_with_the_coupling_eV": 1.61, "valence_top_at": "near k = (0.5, 0.5, 0.08)", "conduction_bottom_at": "Γ", "valence_spin_splitting_meV": 0, "valence_spin_splitting_coefficient_α_eV_Å": 0, "conduction_spin_splitting_meV": 0, "conduction_spin_splitting_coefficient_α_eV_Å": 0}, "ground_state": {"method": "r²SCAN", "program": "dft", "energy_above_hull_meV_per_atom": 47, "magnetic_order": "none"}, "notes_on_the_results": {"notes": ["Without the coupling, neither edge is a threefold level that lies clear of the other bands, so no split-off energy is given."]}, "run_times": {"this_property": ["r²SCAN+SOC single point with band energies (11 atoms, 64 k-points, with a search for the band edges over many further k-points): 16 s on 16 vCPUs (AMD EPYC)."]}}